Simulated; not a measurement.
{"formula": "Cu4ZrSe4", "space_group": "I-42m", "property": "band gap", "method": {"name": "HSE06, without phonons or spin–orbit coupling, but for the values that name the coupling", "program": "dft", "known_error": "In our tests on nine compounds of Cu with an early transition metal, HSE06 was usually too wide, by 0.3 eV on average, and in two such oxides of Ag it was within 0.25."}, "notes": ["HSE06's band edges were sought on its k-mesh, at points where the ground state's bands lie at or near their edges, and where its own levels pointed to a narrower gap. So a place that symmetry doesn't fix is usually taken from those bands, and is only rough.", "Coordinates of k are in the reciprocal axes of the conventional cell."], "structure": {"cell": {"a": 5.722, "c": 11.45}, "sites": [["Cu", "4c", 0, 0.5, 0], ["Cu", "4e", 0, 0, 0.2463], ["Zr", "2a", 0, 0, 0], ["Se", "8i", 0.2439, 0.2439, 0.3722]], "relaxed_in": "r²SCAN", "starting_structure": "a calculated one from the Alexandria database"}, "values": {"band_gap_eV": 2.52, "gap_type": "indirect, but nearly direct", "valence_top_at": "Γ", "conduction_bottom_at": "near k = (0, 0, 0.67)", "least_direct_gap_eV": 2.54, "least_direct_gap_at": "Γ", "band_gap_with_spin_orbit_eV": 2.51}, "ground_state": {"method": "r²SCAN", "program": "dft", "energy_above_hull_meV_per_atom": 53, "band_gap_eV": 1.64, "magnetic_order": "none"}, "notes_on_the_results": {"notes": ["The gap with spin–orbit coupling is HSE06's, less the 0.01 eV that the coupling takes from the gap in r²SCAN on this structure."]}, "run_times": {"this_property": ["HSE06 single point with band energies, 2 runs (9 atoms, 75 k-points): 38 s (bands at 1 k-point) and 40 s (bands at 4 k-points) on 16 vCPUs (AMD EPYC).", "r²SCAN+SOC single point with band energies (9 atoms, 75 k-points, with a search for the band edges over many further k-points): 35 s on 16 vCPUs (AMD EPYC).", "Together these used 30 vCPU-minutes.", "Of these, the runs added for a study of the band edges with spin–orbit coupling (methods run: r²SCAN+SOC) used 9.3 vCPU-minutes.", "A calculation may also rest on runs that weren't added for it."]}}